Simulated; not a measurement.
{"property": "adsorption energy", "adsorbate": "Ta(NMe2)5", "adsorbate_name": "pentakis(dimethylamido)tantalum", "adsorbate_formula": "C10H30N5Ta", "surface": "bare amorphous InGaZnO₄", "definition": "The energy of the slab with one adsorbate, less those of the relaxed clean slab and the free adsorbate, so that a negative one means binding. It has no zero-point, thermal or spin–orbit term.", "method": "Plane-wave PAW DFT, with a dipole correction and Gaussian smearing of 0.01 eV, extrapolated to none. r²SCAN+rVV10 relaxed the slabs at a cutoff of 570 eV with the Γ point. rev-vdW-DF2, RPBE-D3, HSE06-D3 and ωB97M-V are self-consistent single points on those structures, at 510 eV (570 for ωB97M-V). D3 is the dftd3 library's, with zero damping for RPBE and Becke–Johnson damping for HSE06. The free adsorbate is in a box, at Γ, relaxed from a conformer that the learned potential OrbMol chose. The DFT code's cutoffs are the middle of a smooth edge, and its single points have its search for lower electronic states. The slab's runs have no spin, and that with the adsorbate was tested for a magnetic state.", "slab": "The slab was cut from a glass that the learned potential PET-MAD-S 1.6 quenched from the melt, and that r²SCAN+rVV10 relaxed to zero stress. Its lower part is held, and carries three split water molecules. That potential placed the water, and annealed the slab, and r²SCAN+rVV10 then chose among several forms. Its cell has 51 O, 12 Zn, 12 In, 12 Ga and 6 H, and one adsorbate on one side, which is 0.86 per nm².", "search": "The learned potential PET-MAD with D3 and another learned potential proposed poses from 240 starts and 48 further moves. DFT took a few steps in 13 trials, and went on to relax 3. The search was for the whole molecule, and didn't look for its reactions, whose products may lie much lower. Starts were put in contact, so a barrier may lie between the gas and a structure here.", "known_errors": "Against 25 measured energies of small molecules on bare MgO, TiO₂ and ZnO, r²SCAN+rVV10 passed our check. It missed them by 0.12 eV on average (20% of their mean), always binding too strongly, and changes between like cases by 0.08 eV (23%). The other methods' errors in the energies were 9% in rev-vdW-DF2, 17% in RPBE-D3, 24% in HSE06-D3 and 19% in ωB97M-V. None of those adsorbates had Ta, so this case counts as unchecked. In 76 adsorptions of molecules on silicon and, less often, its oxide and nitride, mostly weak ones, the mean differences from our values corrected to CCSD(T) were 8% (0.05 eV) for r²SCAN+rVV10, 10% for rev-vdW-DF2, 12% for ωB97M-V, 15% for RPBE-D3 and 17% for HSE06-D3. In 70 random cases, two searches that were at least as thorough as this one differed by over 0.05 eV in five (by up to 1.2 eV, or about 50%), and in a sixth only one of them found a minimum with the molecule whole. So a lower structure is missed in a few per cent or more. In 25 cases, 1.3 to 2 times the area moved the energy by 0.02 eV on average (1%), and 0.19 at most. In 27 cases on nine crystalline faces, a slab half as thick again moved it by 0.01 eV on average (1%) and 0.08 at most, but on rutile TiO₂(110) the thickness moved it by up to 0.3 eV (12%). ", "notes": ["This is one patch of 1.2 nm² of one glass, whose sites differ from each other and from other patches'."], "doubts": ["Some of these results are doubtful; see the notes after them."], "adsorption_energy_eV": {"r²SCAN+rVV10": -3.58, "rev-vdW-DF2": -2.94, "RPBE-D3": -3.11, "HSE06-D3": -3.56, "ωB97M-V": -3.71}, "agreement": "The 5 functionals agree on the sign. They span 0.77 eV, or 22% of r²SCAN+rVV10's value.", "lower_product_from_another_start": {"about": "So in r²SCAN+rVV10 the whole adsorbate is at best metastable. The barrier to this wasn't calculated and may be high, and other products may lie lower.", "binding": "It is split into C8H24N4Ta (bonded to the surface's Ga and O) and C2H6N (bonded to the surface's Ga). Within the adsorbate 1 Ta–N bond opened. Within the slab 2 Ga–O bonds opened and 1 Zn–O bond formed.", "energy_from_the_same_zero_eV": {"r²SCAN+rVV10": -3.74, "rev-vdW-DF2": -3.07, "RPBE-D3": -3.1, "HSE06-D3": -3.77, "ωB97M-V": -3.95}}, "in_r²SCAN+rVV10": {"geometry": {"about": "A bond here is a distance within 0.4 Å of the sum of two covalent radii, or 0.3 Å with H.", "binding": "Its Ta is bonded to 1 O of the surface; 1 of its N is bonded to 1 Ga of the surface; 1 of its N is bonded to 1 Zn of the surface. Within the slab 1 Ga–O bond opened.", "bonds_to_the_surface": {"adsorbate Ta (which had bonds to 5 N) to surface O (which had bonds to 2 Ga)": {"ang": [1.92], "bond_index_ICOBI": [0.97]}, "adsorbate N (which had bonds to 2 C and 1 Ta) to surface Ga (which had bonds to 4 O)": {"ang": [1.91], "bond_index_ICOBI": [0.68]}, "adsorbate N (which had bonds to 2 C and 1 Ta) to surface Zn (which had bonds to 3 O)": {"ang": [1.99], "bond_index_ICOBI": [0.34]}}, "height_of_its_lowest_C_over_the_outermost_O_ang": -0.22, "its_most_changed_bonds_free_and_adsorbed_ang": {"Ta–N": [[1.985, 2.48], [2.026, 2.417], [2.042, 2.001], [2.042, 2.032]], "C–N": [[1.444, 1.481], [1.453, 1.486], [1.453, 1.486], [1.448, 1.469]], "C–H": [[1.1, 1.082], [1.1, 1.089], [1.099, 1.09], [1.091, 1.098]]}, "largest_move_in_the_slab_but_for_H_ang": {"O": 1.21}, "shortest_distance_to_its_periodic_images_ang": 3.31}, "parts_of_the_energy_eV": {"straining_the_slab": 3.54, "straining_the_adsorbate": 4.44, "between_its_periodic_images_without_the_slab": -0.01, "joining_the_two_in_those_shapes": -11.55}, "rVV10's_term_within_the_whole_eV": -0.99, "bader_charges_e": {"net_on_the_adsorbate's_atoms": 0.19, "at_its_closest_bonds_before_and_after": {"adsorbate Ta (which had bonds to 5 N)": [2.64, 2.74], "surface O (which had bonds to 2 Ga)": [-1.22, -1.25], "surface Ga (which had bonds to 4 O)": [1.89, 1.85], "adsorbate N (which had bonds to 2 C and 1 Ta)": [-1.25, -1.21]}}, "dipole_of_the_free_adsorbate_debye": 0.68, "shift_of_the_vacuum_level_on_adsorption_eV": -1.3, "structure": {"about": "In Å, from the slab's nearest atom, with z along the outward normal.", "cell_ang": [[10.829, 0.0, 0.0], [0.318, 10.751, 0.0], [0.0, 0.0, 35.0]], "adsorbate": ["Ta 0.99 0.03 3.44", "C 4.00 0.41 2.50", "N 2.79 1.22 2.36", "C 3.15 2.49 3.04", "H 4.85 0.82 1.92", "H 4.34 0.39 3.54", "H 3.82 -0.63 2.21", "H 3.25 2.34 4.12", "H 2.43 3.28 2.85", "H 4.12 2.87 2.66", "C 3.21 -1.71 4.73", "N 2.37 -0.53 4.77", "C 2.42 0.06 6.10", "H 4.26 -1.46 4.93", "H 3.14 -2.20 3.76", "H 2.90 -2.43 5.51", "H 1.93 1.03 6.13", "H 3.46 0.20 6.42", "H 1.93 -0.59 6.84", "C 0.00 2.38 5.15", "N 0.32 1.91 3.81", "C 0.10 3.02 2.89", "H -0.02 1.56 5.87", "H -0.98 2.87 5.17", "H 0.74 3.12 5.49", "H -0.96 3.30 2.85", "H 0.41 2.77 1.87", "H 0.65 3.91 3.21", "C -1.49 -1.35 1.88", "N -0.81 -0.04 1.73", "C -1.86 1.01 1.72", "H -0.76 -2.15 2.01", "H -2.12 -1.59 1.01", "H -2.14 -1.34 2.75", "H -2.15 1.27 2.74", "H -1.51 1.92 1.23", "H -2.76 0.65 1.20", "C -1.73 -0.24 5.06", "N -0.44 -0.75 4.65", "C -0.26 -2.09 5.18", "H -1.91 0.75 4.66", "H -2.55 -0.90 4.73", "H -1.79 -0.19 6.16", "H -0.29 -2.09 6.28", "H -1.06 -2.76 4.84", "H 0.69 -2.52 4.86"], "nearest_atoms_of_the_slab": ["Ga 0.00 0.00 0.00", "O 1.46 -1.44 2.29", "Zn 2.55 1.72 0.45", "O -4.28 -0.41 0.15", "O 3.76 -2.41 0.81", "Zn 4.87 -1.12 0.20", "Zn -2.96 -0.57 -1.22", "Zn 5.81 1.24 -0.48", "O 0.81 1.57 -0.43", "O 3.84 0.42 -0.62", "O 4.88 5.44 1.93", "O -1.10 -0.54 -1.41", "O -2.57 4.88 1.01", "Ga 1.89 -2.35 0.79", "O 2.90 3.57 -0.05", "O 0.03 4.53 -0.50", "O -2.14 3.30 -1.58", "O 1.14 -1.38 -0.53", "In 6.31 4.62 0.78", "O 5.71 3.08 -0.45", "Ga 1.77 4.99 -0.38", "Ga -1.81 4.88 -0.60", "In -0.05 2.86 -1.84", "O -4.00 1.13 -2.19", "O 2.02 -4.23 0.51", "Ga 3.94 -4.23 0.66"]}}, "orbital_levels_from_the_vacuum_eV": {"about": "A thin slab's edges differ from a thick crystal's, and may be those of either face. An empty level within 1.2 eV of the vacuum is left out.", "r²SCAN+rVV10": {"clean_slab_over_the_whole_zone": {"highest_filled": -7.22, "lowest_empty": -5.28}, "free_adsorbate": {"highest_filled": -4.47}, "with_the_adsorbate_on_the_mesh": {"highest_filled": -4.68, "lowest_empty": -3.93, "shares_of_those_on_the_adsorbate": [0.97, 0.02]}}, "HSE06": {"clean_slab_over_the_whole_zone": {"highest_filled": -8.01, "lowest_empty": -4.99}, "free_adsorbate": {"highest_filled": -5.08}, "with_the_adsorbate_on_the_mesh": {"highest_filled": -5.27, "lowest_empty": -3.69, "shares_of_those_on_the_adsorbate": [0.97, 0.02]}}}, "notes_on_the_results": {"doubts": ["It counts as whole, but has 2 Ta–N bonds stretched by over 18%, and so has gone part of the way to a reaction."]}, "runs_below": "They are those on the slab with its adsorbate, and any that ran out of memory. The references' had like inputs, and are left out with their warnings. The first steps were stopped after six on purpose, which the DFT code can call a failure.", "run_times": ["run in the DFT code that needed more memory, 5 runs: 96 to 1,136 s each on 8 vCPUs (AMD EPYC, Intel Xeon).", "relaxations with a learned potential, and not DFT (139 atoms): 92 s on one shared H100.", "search for poses with the learned potential PET-MAD-S 1.6.0 and D3 (139 atoms): 2,259 s on 16 vCPUs (AMD EPYC).", "r²SCAN+rVV10 first steps from several poses in the DFT code, 4 runs (139 atoms): 462 to 649 s each on 8 vCPUs (AMD EPYC, Intel Xeon).", "r²SCAN+rVV10 relaxation, 3 runs (139 atoms): 422 to 432 s each on 8 vCPUs (Intel Xeon).", "r²SCAN+rVV10 single point, 2 runs (139 atoms): 168 to 182 s each on 16 vCPUs (AMD EPYC, Intel Xeon).", "rev-vdW-DF2 and RPBE single points, 2 runs (139 atoms): 117 to 144 s each on 8 vCPUs (Intel Xeon).", "HSE06 single point, 2 runs (139 atoms): 417 to 612 s each on 8 vCPUs (AMD EPYC).", "ωB97M-V single point, 2 runs (139 atoms): 633 to 1,292 s each on 16 vCPUs (AMD EPYC, Intel Xeon)."]}